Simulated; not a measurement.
{"series": "Guests in place of Ni at 0.2 and 4.2 Å in NiAl(110)", "what_changes": "the guest", "about": "These values are gathered from the members' own records, and the series may have further members that aren't given here. A pair of members is compared in the methods that have both. The methods disagree on it if two put it in opposite orders, each by more than any stated margin, and it's otherwise too close to tell if one is within that margin. Signs are counted likewise. A percentage is null where the mean size is within the margin. Agreement between methods doesn't show that they're right.", "quantities": [{"quantity": "the formation energy at the inner site, in eV", "methods_and_checks": ["Plane-wave PAW DFT in VASP 6.6.1, with its usual datasets at 450 eV. rev-vdW-DF2 made the structures, from the proposals of the learned potential PET-MAD. RPBE, BEEF-vdW and r²SCAN+rVV10 are single points on those, with all lengths scaled to each one's own lattice. The face is an ideal one, in a small cell with no other defect, and energies are electronic unless they say otherwise. The outer site is that element's outermost, and the inner one the deepest that was calculated on the same sublattice, each with its depth under the face's outermost atoms. B, C, N, O, P, S, the halogens, Ga, As, In and Sb are counted from their hydrides less H2, H from H2, Mn from its free atom, and the rest from their solids. Our check against measurements, mostly quoted ones, had only lone atoms in pure metals, with no halogen and only two on a lattice site. It added the interstitials' zero-point energies. For the deepest H's energy against the enthalpy of solution in the bulk, in 14 cases (H), rev-vdW-DF2 was off by a mean 0.11 eV (24% of their mean size), and by 21% in the changes between them, which met our mark. The first figure is 42% in RPBE, 52% in BEEF-vdW and 23% in r²SCAN+rVV10. For the face's state against the deepest, beside the enthalpy of segregation, in 15 cases (C, S, Si and H), rev-vdW-DF2 was off by a mean 0.29 eV (23% of their mean size), and by 56% in the changes between them, which missed our mark. The first figure is 25% in RPBE, 25% in BEEF-vdW and 30% in r²SCAN+rVV10. Those on a lattice site were off by 0.70 eV (50%) and 0.75 eV (79%), against measurements that we had marked beforehand as weak."], "members": [{"member": "H", "note": "At 0.2 Å the guest lies 2.0 Å off the site, at the side of the vacancy, whose own cost these energies include. At 4.2 Å the guest lies 1.2 Å off the site, at the side of the vacancy, whose own cost these energies include.", "rev-vdW-DF2": 1.4, "RPBE": 1.53, "BEEF-vdW": 1.72, "r²SCAN+rVV10": 1.44}, {"member": "B", "rev-vdW-DF2": 1.7, "RPBE": 1.96, "BEEF-vdW": 1.92, "r²SCAN+rVV10": 1.8}, {"member": "C", "note": "At 0.2 Å the guest lies 1.4 Å off the site, beside or over the vacancy, rather than in it. At 4.2 Å the guest lies 1.2 Å off the site, beside or over the vacancy, rather than in it. The state at 2.1 Å isn't the lowest that was found. A structure with the guest over 2.4 Å from the site lies 1.21 eV lower, in rev-vdW-DF2 on the structures' mesh, and such structures weren't sought for themselves.", "rev-vdW-DF2": 4.49, "RPBE": 4.92, "BEEF-vdW": 4.75, "r²SCAN+rVV10": 4.98}, {"member": "N", "note": "At 0.2 Å the guest lies 1.4 Å off the site, beside or over the vacancy, rather than in it. At 4.2 Å the guest lies 1.3 Å off the site, beside or over the vacancy, rather than in it. The state at 2.1 Å isn't the lowest that was found. A structure with the guest over 2.4 Å from the site lies 0.42 eV lower, in rev-vdW-DF2 on the structures' mesh, and such structures weren't sought for themselves.", "rev-vdW-DF2": 2.06, "RPBE": 2.66, "BEEF-vdW": 2.46, "r²SCAN+rVV10": 2.36}, {"member": "O", "note": "At 0.2 Å the guest lies 1.3 Å off the site, beside or over the vacancy, rather than in it. At 4.2 Å the guest lies 1.2 Å off the site, beside or over the vacancy, rather than in it. The state at 0.2 Å isn't the lowest that was found. A structure with the guest over 2.4 Å from the site lies 0.42 eV lower, in rev-vdW-DF2 on the structures' mesh, and such structures weren't sought for themselves. The state at 2.1 Å isn't the lowest that was found. A structure with the guest over 2.4 Å from the site lies 0.80 eV lower, in rev-vdW-DF2 on the structures' mesh, and such structures weren't sought for themselves.", "rev-vdW-DF2": 1.08, "RPBE": 1.7, "BEEF-vdW": 1.48, "r²SCAN+rVV10": 1.25}, {"member": "F", "note": "At 0.2 Å the guest lies 2.0 Å off the site, beside or over the vacancy, rather than in it.", "rev-vdW-DF2": 1.62, "RPBE": 2.09, "BEEF-vdW": 1.88, "r²SCAN+rVV10": 1.84}, {"member": "Mg", "note": "At 0.2 Å the guest lies 1.2 Å off the site, beside or over the vacancy, rather than in it.", "rev-vdW-DF2": 2.1, "RPBE": 2.03, "BEEF-vdW": 2.08, "r²SCAN+rVV10": 2.19}, {"member": "Al", "rev-vdW-DF2": 1.73, "RPBE": 1.61, "BEEF-vdW": 1.66, "r²SCAN+rVV10": 1.69}, {"member": "Si", "rev-vdW-DF2": 2.17, "RPBE": 2.06, "BEEF-vdW": 2.12, "r²SCAN+rVV10": 2.22}, {"member": "P", "note": "At 0.2 Å the guest lies 1.3 Å off the site, beside or over the vacancy, rather than in it.", "rev-vdW-DF2": 1.89, "RPBE": 2.3, "BEEF-vdW": 2.07, "r²SCAN+rVV10": 2.24}, {"member": "S", "note": "At 0.2 Å the guest lies 1.9 Å off the site, beside or over the vacancy, rather than in it.", "rev-vdW-DF2": 2.32, "RPBE": 2.89, "BEEF-vdW": 2.64, "r²SCAN+rVV10": 2.81}, {"member": "Cl", "note": "At 0.2 Å the guest lies 2.4 Å off the site, beside or over the vacancy, rather than in it.", "rev-vdW-DF2": 3.99, "RPBE": 4.58, "BEEF-vdW": 4.37, "r²SCAN+rVV10": 4.65}, {"member": "Sc", "note": "At 0.2 Å the guest lies 0.9 Å off the site, beside or over the vacancy, rather than in it.", "rev-vdW-DF2": 1.88, "RPBE": 1.86, "BEEF-vdW": 1.87, "r²SCAN+rVV10": 2.15}, {"member": "Ti", "rev-vdW-DF2": 1.62, "RPBE": 1.55, "BEEF-vdW": 1.58, "r²SCAN+rVV10": 1.77}, {"member": "Cu"}, {"member": "Zn", "rev-vdW-DF2": 1.53, "RPBE": 1.49, "BEEF-vdW": 1.55, "r²SCAN+rVV10": 1.49}, {"member": "Ga", "note": "At 0.2 Å the guest lies 0.8 Å off the site, beside or over the vacancy, rather than in it.", "RPBE": 0.7}, {"member": "Ge", "note": "At 0.2 Å the guest lies 0.8 Å off the site, beside or over the vacancy, rather than in it. The state at 2.1 Å isn't the lowest that was found. A structure with one of the film's atoms moved by over 1.5 Å lies 0.25 eV lower, in rev-vdW-DF2 on the structures' mesh, and such structures weren't sought for themselves.", "rev-vdW-DF2": 2.46, "RPBE": 2.4, "BEEF-vdW": 2.49, "r²SCAN+rVV10": 2.57}, {"member": "As", "note": "At 0.2 Å the guest lies 1.5 Å off the site, beside or over the vacancy, rather than in it. The state at 2.1 Å isn't the lowest that was found. A structure with one of the film's atoms moved by over 1.5 Å lies 0.34 eV lower, in rev-vdW-DF2 on the structures' mesh, and such structures weren't sought for themselves.", "rev-vdW-DF2": 1.87, "RPBE": 2.25, "BEEF-vdW": 2.02, "r²SCAN+rVV10": 2.25}, {"member": "Br", "note": "At 0.2 Å the guest lies 2.2 Å off the site, beside or over the vacancy, rather than in it. The state at 2.1 Å isn't the lowest that was found. A structure with one of the film's atoms moved by over 1.5 Å lies 1.76 eV lower, in rev-vdW-DF2 on the structures' mesh, and such structures weren't sought for themselves.", "rev-vdW-DF2": 4.73, "RPBE": 5.27, "BEEF-vdW": 5.11, "r²SCAN+rVV10": 5.47}, {"member": "Zr", "rev-vdW-DF2": 2.49, "RPBE": 2.33, "BEEF-vdW": 2.42, "r²SCAN+rVV10": 2.8}, {"member": "Nb", "rev-vdW-DF2": 2.29, "RPBE": 2.12, "BEEF-vdW": 2.19, "r²SCAN+rVV10": 2.48}, {"member": "Mo", "rev-vdW-DF2": 1.75, "RPBE": 1.63, "BEEF-vdW": 1.66, "r²SCAN+rVV10": 1.84}, {"member": "Ru", "rev-vdW-DF2": 0.02, "RPBE": -0.06, "BEEF-vdW": -0.05}, {"member": "Rh", "r²SCAN+rVV10": -0.7}, {"member": "Pd", "RPBE": -0.2, "BEEF-vdW": -0.09}, {"member": "Ag", "rev-vdW-DF2": 1.71, "RPBE": 1.72, "BEEF-vdW": 1.88, "r²SCAN+rVV10": 1.86}, {"member": "In", "note": "At 0.2 Å the guest lies 1.2 Å off the site, beside or over the vacancy, rather than in it. The state at 2.1 Å isn't the lowest that was found. A structure with one of the film's atoms moved by over 1.5 Å lies 1.03 eV lower, in rev-vdW-DF2 on the structures' mesh, and such structures weren't sought for themselves.", "rev-vdW-DF2": 1.14, "RPBE": 1.49, "BEEF-vdW": 1.31, "r²SCAN+rVV10": 1.27}, {"member": "Sn", "note": "At 0.2 Å the guest lies 1.5 Å off the site, beside or over the vacancy, rather than in it. The state at 2.1 Å isn't the lowest that was found. A structure with one of the film's atoms moved by over 1.5 Å lies 1.44 eV lower, in rev-vdW-DF2 on the structures' mesh, and such structures weren't sought for themselves.", "rev-vdW-DF2": 3.63, "RPBE": 3.56, "BEEF-vdW": 3.67, "r²SCAN+rVV10": 3.83}, {"member": "Sb", "note": "At 0.2 Å the guest lies 1.6 Å off the site, beside or over the vacancy, rather than in it. The state at 2.1 Å isn't the lowest that was found. A structure with one of the film's atoms moved by over 1.5 Å lies 1.73 eV lower, in rev-vdW-DF2 on the structures' mesh, and such structures weren't sought for themselves.", "rev-vdW-DF2": 2.67, "RPBE": 2.95, "BEEF-vdW": 2.74, "r²SCAN+rVV10": 3.03}, {"member": "I", "note": "The state at 2.1 Å isn't the lowest that was found. A structure with one of the film's atoms moved by over 1.5 Å lies 3.03 eV lower, in rev-vdW-DF2 on the structures' mesh, and such structures weren't sought for themselves.", "rev-vdW-DF2": 5.94, "RPBE": 6.39, "BEEF-vdW": 6.22, "r²SCAN+rVV10": 6.76}, {"member": "Hf", "note": "The state at 0.2 Å may be a magnet, as its test with spin gave no usable energy.", "rev-vdW-DF2": 2.48, "RPBE": 2.34, "BEEF-vdW": 2.42, "r²SCAN+rVV10": 2.71}, {"member": "Ta", "rev-vdW-DF2": 2.61, "RPBE": 2.45, "BEEF-vdW": 2.53, "r²SCAN+rVV10": 2.82}, {"member": "W", "rev-vdW-DF2": 2.43, "RPBE": 2.33, "BEEF-vdW": 2.39, "r²SCAN+rVV10": 2.59}, {"member": "Ir"}, {"member": "Pt", "BEEF-vdW": -0.4}]}, {"quantity": "the energy at the outer site over that at the inner, in eV", "methods_and_checks": ["Plane-wave PAW DFT in VASP 6.6.1, with its usual datasets at 450 eV. rev-vdW-DF2 made the structures, from the proposals of the learned potential PET-MAD. RPBE, BEEF-vdW and r²SCAN+rVV10 are single points on those, with all lengths scaled to each one's own lattice. The face is an ideal one, in a small cell with no other defect, and energies are electronic unless they say otherwise. The outer site is that element's outermost, and the inner one the deepest that was calculated on the same sublattice, each with its depth under the face's outermost atoms. B, C, N, O, P, S, the halogens, Ga, As, In and Sb are counted from their hydrides less H2, H from H2, Mn from its free atom, and the rest from their solids. Our check against measurements, mostly quoted ones, had only lone atoms in pure metals, with no halogen and only two on a lattice site. It added the interstitials' zero-point energies. For the deepest H's energy against the enthalpy of solution in the bulk, in 14 cases (H), rev-vdW-DF2 was off by a mean 0.11 eV (24% of their mean size), and by 21% in the changes between them, which met our mark. The first figure is 42% in RPBE, 52% in BEEF-vdW and 23% in r²SCAN+rVV10. For the face's state against the deepest, beside the enthalpy of segregation, in 15 cases (C, S, Si and H), rev-vdW-DF2 was off by a mean 0.29 eV (23% of their mean size), and by 56% in the changes between them, which missed our mark. The first figure is 25% in RPBE, 25% in BEEF-vdW and 30% in r²SCAN+rVV10. Those on a lattice site were off by 0.70 eV (50%) and 0.75 eV (79%), against measurements that we had marked beforehand as weak."], "members": [{"member": "H", "note": "At 0.2 Å the guest lies 2.0 Å off the site, at the side of the vacancy, whose own cost these energies include. At 4.2 Å the guest lies 1.2 Å off the site, at the side of the vacancy, whose own cost these energies include.", "rev-vdW-DF2": -0.75, "RPBE": -0.69, "BEEF-vdW": -0.8}, {"member": "B", "rev-vdW-DF2": -0.59}, {"member": "C", "note": "At 0.2 Å the guest lies 1.4 Å off the site, beside or over the vacancy, rather than in it. At 4.2 Å the guest lies 1.2 Å off the site, beside or over the vacancy, rather than in it. The state at 2.1 Å isn't the lowest that was found. A structure with the guest over 2.4 Å from the site lies 1.21 eV lower, in rev-vdW-DF2 on the structures' mesh, and such structures weren't sought for themselves.", "rev-vdW-DF2": -0.9, "RPBE": -0.91, "BEEF-vdW": -0.95, "r²SCAN+rVV10": -1.12}, {"member": "N", "note": "At 0.2 Å the guest lies 1.4 Å off the site, beside or over the vacancy, rather than in it. At 4.2 Å the guest lies 1.3 Å off the site, beside or over the vacancy, rather than in it. The state at 2.1 Å isn't the lowest that was found. A structure with the guest over 2.4 Å from the site lies 0.42 eV lower, in rev-vdW-DF2 on the structures' mesh, and such structures weren't sought for themselves.", "rev-vdW-DF2": -0.78, "RPBE": -0.84, "BEEF-vdW": -0.89, "r²SCAN+rVV10": -0.94}, {"member": "O", "note": "At 0.2 Å the guest lies 1.3 Å off the site, beside or over the vacancy, rather than in it. At 4.2 Å the guest lies 1.2 Å off the site, beside or over the vacancy, rather than in it. The state at 0.2 Å isn't the lowest that was found. A structure with the guest over 2.4 Å from the site lies 0.42 eV lower, in rev-vdW-DF2 on the structures' mesh, and such structures weren't sought for themselves. The state at 2.1 Å isn't the lowest that was found. A structure with the guest over 2.4 Å from the site lies 0.80 eV lower, in rev-vdW-DF2 on the structures' mesh, and such structures weren't sought for themselves.", "rev-vdW-DF2": -0.9, "RPBE": -0.96, "BEEF-vdW": -1.02, "r²SCAN+rVV10": -1.06}, {"member": "F", "note": "At 0.2 Å the guest lies 2.0 Å off the site, beside or over the vacancy, rather than in it.", "rev-vdW-DF2": -2.17, "RPBE": -2.26, "BEEF-vdW": -2.3, "r²SCAN+rVV10": -2.45}, {"member": "Mg", "note": "At 0.2 Å the guest lies 1.2 Å off the site, beside or over the vacancy, rather than in it.", "rev-vdW-DF2": -1.75, "RPBE": -1.57, "BEEF-vdW": -1.6, "r²SCAN+rVV10": -1.83}, {"member": "Al", "rev-vdW-DF2": -1.28, "RPBE": -1.12, "BEEF-vdW": -1.13, "r²SCAN+rVV10": -1.3}, {"member": "Si", "rev-vdW-DF2": -1.37, "RPBE": -1.25, "BEEF-vdW": -1.25, "r²SCAN+rVV10": -1.49}, {"member": "P", "note": "At 0.2 Å the guest lies 1.3 Å off the site, beside or over the vacancy, rather than in it.", "rev-vdW-DF2": -1.82, "RPBE": -1.76, "BEEF-vdW": -1.76, "r²SCAN+rVV10": -2.05}, {"member": "S", "note": "At 0.2 Å the guest lies 1.9 Å off the site, beside or over the vacancy, rather than in it.", "rev-vdW-DF2": -3.12, "RPBE": -3.17, "BEEF-vdW": -3.18, "r²SCAN+rVV10": -3.62}, {"member": "Cl", "note": "At 0.2 Å the guest lies 2.4 Å off the site, beside or over the vacancy, rather than in it.", "rev-vdW-DF2": -4.37, "RPBE": -4.47, "BEEF-vdW": -4.5, "r²SCAN+rVV10": -5.05}, {"member": "Sc", "note": "At 0.2 Å the guest lies 0.9 Å off the site, beside or over the vacancy, rather than in it.", "rev-vdW-DF2": -1.48, "RPBE": -1.47, "BEEF-vdW": -1.44, "r²SCAN+rVV10": -1.82}, {"member": "Ti", "BEEF-vdW": -0.5, "r²SCAN+rVV10": -0.72}, {"member": "Cu", "rev-vdW-DF2": -0.39, "BEEF-vdW": -0.4, "r²SCAN+rVV10": -0.39}, {"member": "Zn", "rev-vdW-DF2": -1.11, "RPBE": -1.09, "BEEF-vdW": -1.12, "r²SCAN+rVV10": -1.08}, {"member": "Ga", "note": "At 0.2 Å the guest lies 0.8 Å off the site, beside or over the vacancy, rather than in it.", "rev-vdW-DF2": -1.65, "RPBE": -1.59, "BEEF-vdW": -1.63, "r²SCAN+rVV10": -1.66}, {"member": "Ge", "note": "At 0.2 Å the guest lies 0.8 Å off the site, beside or over the vacancy, rather than in it. The state at 2.1 Å isn't the lowest that was found. A structure with one of the film's atoms moved by over 1.5 Å lies 0.25 eV lower, in rev-vdW-DF2 on the structures' mesh, and such structures weren't sought for themselves.", "rev-vdW-DF2": -1.95, "RPBE": -1.85, "BEEF-vdW": -1.92, "r²SCAN+rVV10": -2.06}, {"member": "As", "note": "At 0.2 Å the guest lies 1.5 Å off the site, beside or over the vacancy, rather than in it. The state at 2.1 Å isn't the lowest that was found. A structure with one of the film's atoms moved by over 1.5 Å lies 0.34 eV lower, in rev-vdW-DF2 on the structures' mesh, and such structures weren't sought for themselves.", "rev-vdW-DF2": -2.46, "RPBE": -2.38, "BEEF-vdW": -2.42, "r²SCAN+rVV10": -2.74}, {"member": "Br", "note": "At 0.2 Å the guest lies 2.2 Å off the site, beside or over the vacancy, rather than in it. The state at 2.1 Å isn't the lowest that was found. A structure with one of the film's atoms moved by over 1.5 Å lies 1.76 eV lower, in rev-vdW-DF2 on the structures' mesh, and such structures weren't sought for themselves.", "rev-vdW-DF2": -5.36, "RPBE": -5.37, "BEEF-vdW": -5.45, "r²SCAN+rVV10": -6.12}, {"member": "Zr", "rev-vdW-DF2": -1.44, "RPBE": -1.39, "BEEF-vdW": -1.39, "r²SCAN+rVV10": -1.86}, {"member": "Nb", "RPBE": -0.51, "BEEF-vdW": -0.49, "r²SCAN+rVV10": -0.77}, {"member": "Mo", "rev-vdW-DF2": 0.1, "RPBE": 0.08, "BEEF-vdW": 0.1, "r²SCAN+rVV10": 0.03}, {"member": "Ru", "rev-vdW-DF2": 0.2, "RPBE": 0.17, "BEEF-vdW": 0.17, "r²SCAN+rVV10": 0.19}, {"member": "Rh", "rev-vdW-DF2": -0.1, "BEEF-vdW": -0.12, "r²SCAN+rVV10": -0.13}, {"member": "Pd", "r²SCAN+rVV10": -0.6}, {"member": "Ag", "rev-vdW-DF2": -1.21, "RPBE": -1.26, "BEEF-vdW": -1.3, "r²SCAN+rVV10": -1.31}, {"member": "In", "note": "At 0.2 Å the guest lies 1.2 Å off the site, beside or over the vacancy, rather than in it. The state at 2.1 Å isn't the lowest that was found. A structure with one of the film's atoms moved by over 1.5 Å lies 1.03 eV lower, in rev-vdW-DF2 on the structures' mesh, and such structures weren't sought for themselves.", "rev-vdW-DF2": -2.94, "RPBE": -2.87, "BEEF-vdW": -2.94, "r²SCAN+rVV10": -3.08}, {"member": "Sn", "note": "At 0.2 Å the guest lies 1.5 Å off the site, beside or over the vacancy, rather than in it. The state at 2.1 Å isn't the lowest that was found. A structure with one of the film's atoms moved by over 1.5 Å lies 1.44 eV lower, in rev-vdW-DF2 on the structures' mesh, and such structures weren't sought for themselves.", "rev-vdW-DF2": -3.36, "RPBE": -3.23, "BEEF-vdW": -3.33, "r²SCAN+rVV10": -3.54}, {"member": "Sb", "note": "At 0.2 Å the guest lies 1.6 Å off the site, beside or over the vacancy, rather than in it. The state at 2.1 Å isn't the lowest that was found. A structure with one of the film's atoms moved by over 1.5 Å lies 1.73 eV lower, in rev-vdW-DF2 on the structures' mesh, and such structures weren't sought for themselves.", "rev-vdW-DF2": -4.05, "RPBE": -3.86, "BEEF-vdW": -3.94, "r²SCAN+rVV10": -4.41}, {"member": "Hf", "note": "The state at 0.2 Å may be a magnet, as its test with spin gave no usable energy.", "rev-vdW-DF2": -1.12, "RPBE": -1.08, "BEEF-vdW": -1.06, "r²SCAN+rVV10": -1.4}, {"member": "Ta", "rev-vdW-DF2": -0.49, "BEEF-vdW": -0.42, "r²SCAN+rVV10": -0.69}, {"member": "W", "rev-vdW-DF2": 0.07, "RPBE": 0.07, "BEEF-vdW": 0.1, "r²SCAN+rVV10": 0.01}, {"member": "Ir", "rev-vdW-DF2": -0.15, "RPBE": -0.17, "BEEF-vdW": -0.17, "r²SCAN+rVV10": -0.21}, {"member": "Pt", "BEEF-vdW": -0.65, "r²SCAN+rVV10": -0.73}]}]}